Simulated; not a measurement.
{"formula": "Cs2PuCl6", "space_group": "P-3m1", "property": "electronic permittivity and Born charges", "method": {"name": "HSE06 perturbation theory, with the ions held, on the structure from r²SCAN+rVV10, in its magnetic order and averaged over that order's domains", "program": "dft", "known_error": "In our tests of HSE06 on 15 magnetic insulators, beside four in which it gave no value or didn't finish, the electronic permittivity was typically 6% from the measured one, and no crystal's mean error was much over 10%, except in two compounds of Eu, whose values were 20 and 51% too high."}, "notes": ["The indices and the reflectance, at normal incidence, hold well below the gap and above the vibrations, and the polarisability is by Clausius and Mossotti's relation. A single permittivity is a mean over directions, and the single index and the reflectance follow from the mean electronic permittivity. The principal indices are listed lowest first, and the birefringence is their spread.", "Tensors have x along a and y in the plane of a and b, and a Born tensor is that of the atom at its site's listed position, with a row for each direction of the field.", "The structure's stability wasn't tested in HSE06.", "The values leave out spin–orbit coupling.", "The remaining notes are on the crystal's structure and ground state.", "A partly filled 5f shell has several states in r²SCAN, and a calculation can end in one that is up to 0.1 eV per atom above the lowest, with another gap and another ranking of the magnetic orders.", "r²SCAN puts the filled 5f levels of plutonium too high and the empty ones too low, so the real gap may be much wider than r²SCAN's, as it was by 1.5 to 2 eV in our tests of three dioxides.", "r²SCAN+rVV10 can choose the wrong magnetic order, or give one to a crystal that really has none."], "caution": "Some of these results are doubtful; see the notes after them.", "values": {"electronic_permittivity": 2.95, "refractive_index": 1.72, "principal_refractive_indices": [1.688, 1.732, 1.732], "birefringence": 0.044, "reflectance_below_the_gap": 0.07, "electronic_polarisability_Å3_per_formula_unit": 26.6, "electronic_permittivity_tensor": [[3.0, 0, 0], [0, 3.0, 0], [0, 0, 2.85]], "born_charges_e": [{"site": "Cs", "mean": 1.4, "tensor": [[1.42, 0, 0], [0, 1.42, 0], [0, 0, 1.35]]}, {"site": "Pu", "mean": 3.87, "tensor": [[4.08, 0, 0], [0, 4.08, 0], [0, 0, 3.44]]}, {"site": "Cl", "mean": -1.11, "tensor": [[-1.39, 0.4, 0.57], [0.4, -0.92, -0.33], [0.53, -0.31, -1.02]]}]}, "measured": ["Measured: refractive index 1.699 (at 589 nm, least principal value).", "Measured: refractive index 1.728 (at 589 nm, middle principal value)."], "structure": {"cell": {"a": 7.413, "c": 5.943}, "sites": [["Cs", "2d", "1/3", "2/3", 0.2638], ["Pu", "1a", 0, 0, 0], ["Cl", "6i", 0.1691, 0.8309, 0.7602]], "relaxed_in": "r²SCAN+rVV10", "starting_structure": "a measured one from the Crystallography Open Database"}, "ground_state": {"method": "r²SCAN+rVV10", "program": "dft", "energy_above_hull_meV_per_atom": 0, "magnetic_order": "ferromagnetic", "kind_of_order_is_decided_in_this_method": false}, "notes_on_the_results": {"notes": ["Where the gap without exact exchange is narrow or closed, as it is here, HSE06's electronic permittivity can be far off.", "The remaining notes are on the crystal's structure and ground state.", "The ground state's moments on plutonium are the spins alone, without the orbital moments that spin–orbit coupling brings. The real moments on plutonium, and their order, may be quite different, or they may vanish.", "The magnetic order is undecided, since an order that lay near or below parallel spins in rougher runs has no final run on this structure.", "A distortion to a lower symmetry strains the crystal by up to 0.6% and shifts atoms by up to 0.02 Å, which is averaged out in the structure that is given."]}, "run_times": {"this_property": ["HSE06 single point (9 atoms, 30 k-points, spin-polarised): 8.6 min on 16 vCPUs (AMD EPYC).", "HSE06 DFPT permittivity and Born charges with their ground state (9 atoms, 30 k-points, spin-polarised): 18 min on 32 vCPUs (AMD EPYC).", "Together these used 12 vCPU-hours."]}}